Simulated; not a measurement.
{"formula": "Ir2S3", "space_group": "Pbcn", "property": "relaxed structure and ground state", "method": {"name": "B3LYP", "program": "dft", "in_general": "The crystal is relaxed with density functional theory in a plane-wave PAW code, using B3LYP, a hybrid functional that was fitted to molecules, with a fifth of exact exchange, with spin. DFT starts from a learned potential's guess (PET-MAD or PET-OMat) where that lies near the starting structure, and from the starting structure too where the guess goes far. A few collinear magnetic orders are tried wherever a moment survives, and the relaxation keeps the starting symmetry unless such an order lowers it. All this is at 0 K, for perfectly ordered crystals, without zero-point energy, spin–orbit coupling, a Hubbard U or long-range dispersion forces. Here r²SCAN relaxes each crystal first and searches its magnetic orders. B3LYP then relaxes it again on a coarser k-mesh, and its energy is corrected to the usual mesh by the change that r²SCAN shows between the two. In HSE06, where we tested it, that leaves an error of about 2 meV per atom in an insulator, and up to 20 in a metal. Where both functionals give a crystal no moments and a gap of over 0.15 eV, and r²SCAN shows that the coarser mesh displaces its structure, that is corrected in the same way."}, "values": {"volume_Å3_per_atom": 16.43, "density_g_per_cm3": 9.71, "formation_energy_eV_per_atom": -0.513, "band_gap_eV": 2.13, "least_direct_gap_eV": 2.17, "magnetic_order": "none"}, "structure": {"cell": {"a": 8.613, "b": 6.102, "c": 6.254}, "sites": [["Ir", "8d", 0.1066, 0.2493, 0.0303], ["S", "4c", 0, 0.5452, 0.25], ["S", "8d", 0.1495, 0.1092, 0.3907]], "relaxed_in": "B3LYP", "starting_structure": "a calculated one from the Materials Project", "before_relaxation": {"space_group": "Pbcn", "cell": {"a": 8.514, "b": 6.04, "c": 6.175}, "sites": [["Ir", "8d", 0.108, 0.2492, 0.0296], ["S", "4c", 0, 0.5447, 0.25], ["S", "8d", 0.1501, 0.1094, 0.3911]]}}, "notes_on_the_results": {"notes": ["Relaxed Ir₂S₃: space group Pbcn, 20 atoms in the primitive cell, 16.43 Å³ per atom, 9.71 g/cm³", "Neighbours: Ir has 6 S at 2.34 to 2.45 Å [IrS₆ octahedron, angles 78 to 109°]. S1 has 4 Ir (2 at 2.34 and 2 at 2.45 Å). S2 has 4 Ir at 2.38 to 2.44 Å. The shortest Ir–Ir distance is 3.31 Å.", "Formation energy: −0.513 eV per atom, from fcc Ir (space group Fm-3m) and orthorhombic S₈ (space group Fddd).", "Magnetism: no moments.", "r²SCAN had relaxed the crystal to 15.80 Å³ per atom.", "Band gap (B3LYP): 2.13 eV, indirect, from Γ to a point near k = (0, 0.22, 0). At their nearest, the two edges' k-points lie 0.23 Å⁻¹ apart. The least direct gap is 2.17 eV, at Γ. On this structure r²SCAN's gap is 1.03 eV, and its least direct gap is 1.07 eV. Here k is in the reciprocal axes of the conventional cell."]}, "run_times": {"this_calculation": ["r²SCAN single point, 3 runs (20 atoms): from 10 s (36 k-points, spin-polarised) to 11 s (3×3×3 k-mesh) on 4 vCPUs (AMD EPYC), summing to 32 s.", "r²SCAN single point (20 atoms, 192 k-points): 8 s on 16 vCPUs (AMD EPYC).", "r²SCAN relaxation (20 atoms, 36 k-points, 6 steps): 6 s on 16 vCPUs (AMD EPYC).", "B3LYP relaxation (20 atoms, 3×3×3 k-mesh, 6 steps): 1.9 min on 16 vCPUs (AMD EPYC).", "r²SCAN single point with band energies (20 atoms, 36 k-points, bands at 73 k-points): 10 s on 16 vCPUs (AMD EPYC).", "r²SCAN single point with band energies, 2 runs (20 atoms, 36 k-points): 11 s (bands at 7 k-points) and 16 s (bands at 21 k-points) on 4 vCPUs (AMD EPYC).", "B3LYP single point with band energies (20 atoms, 54 k-points, bands at 3 k-points): 40 s on 16 vCPUs (AMD EPYC).", "Together these used 52 vCPU-minutes."]}}